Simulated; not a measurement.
{"formula": "Ba8Pt3P", "space_group": "R-3m", "property": "surface energy and work function", "of": {"face": "(1 0 -1 7)", "terminations": ["2 Ba, with 2 Ba at 1.51 Å, 2 Pt at 2.05 Å and 2 Ba at 2.98 Å beneath it as cut", "2 Ba, with 2 Ba at 1.47 Å, PtP at 2.03 Å and 2 Ba at 2.98 Å beneath it as cut"]}, "method": {"name": "r²SCAN+rVV10 on a slab", "program": "dft"}, "notes": ["The cut isn't flat, but goes round some atoms.", "The cut breaks 1.6 Ba–Pt (3.12 to 3.16 Å) and 0.5 Ba–P (3.14 Å) bonds per nm², for the two new faces together.", "The slab's two sides differ, so its energy and stress are their means, and any pair of numbers is in the order of the terminations.", "The slab is bare and stoichiometric. A learned potential (PET-OMat) chose its cut and starting positions, from which r²SCAN+rVV10 relaxed it, with its middle held.", "The values leave out spin–orbit coupling."], "caution": "Some of these results are doubtful; see the notes after them.", "values": {"mean_surface_energy_J_per_m2": null, "work_function_eV": null}, "structure": {"cell": {"a": 9.194, "c": 22.523}, "sites": [["Ba", "6c", 0, 0, 0.2426], ["Ba", "18h", 0.1659, 0.8341, 0.0933], ["Pt", "9d", 0.5, 0, 0.5], ["P", "3b", 0, 0, 0.5]], "relaxed_in": "r²SCAN+rVV10", "starting_structure": "a calculated one from the Alexandria database", "slab": {"atoms": 48, "thickness_A": 11.9, "surface_cell": {"a": 9.19, "b": 20.56, "gamma": 102.9}}}, "ground_state": {"method": "r²SCAN+rVV10", "program": "dft", "energy_above_hull_meV_per_atom": 45, "magnetic_order": "none"}, "notes_on_the_results": {"notes": ["Those differ slightly, which adds to the error of any difference between the runs, and can by itself fail a check.", "More than 3.5 Å below the face, neighbouring atoms move 1.3 Å against each other as the slab relaxes, so it may no longer be a piece of this crystal. So its figures are unreliable, and none is given as a value."], "on_the_method": {"known_error": "None applies, since it gives no value."}}, "run_times": {"this_property": ["The learned potential PET-OMat, first guess at the structure, which DFT may not use (12 atoms): 10 s on 4 vCPUs (Intel Xeon).", "The learned potential PET-OMat, screening and relaxations of candidate slabs, 3 runs (at most 112 atoms): from 56 s (1 face) to 3.6 min (12 faces) on 16 vCPUs, summing to 7.5 min.", "r²SCAN+rVV10 relaxation in a fixed cell, 4 runs (cell with vacuum): from 41 s (24 atoms, 16 k-points, 4 steps) to 12 min (48 atoms, 8 k-points, 20 steps) on 16 vCPUs, summing to 24 min.", "r²SCAN+rVV10 single point (24 atoms, 36 k-points, cell with vacuum): 73 s on 16 vCPUs (Intel Xeon).", "r²SCAN+rVV10 single point, 6 runs: from 32 s (12 atoms, 324 k-points) to 5.3 min (48 atoms, 18 k-points, cell with vacuum) on 16 vCPUs, summing to 15 min.", "Together these used 13 vCPU-hours.", "These runs were for 4 cuts of its faces together."]}}